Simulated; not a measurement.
{"formula": "Ni2AlO4", "space_group": "Fd-3m", "property": "magnetic moments under pressure", "method": {"name": "r²SCAN+U (U = 2.4 eV on Ni), from cells of slightly less and more volume with the shape and atoms relaxed, at 0 K", "program": "dft", "known_error": "In our tests of r²SCAN on three strongly magnetic metals, the net moment's fall with pressure was within 12% of the measured one in two of them, but three times too small in YFe₂, and in 29 crystals whose d ln m/d ln V was 1 or more, another meta-GGA found no magnetic order in half, and typically differed by a factor of two in the rest."}, "notes": ["The remaining notes are on the crystal's structure and ground state.", "r²SCAN+U can choose the wrong magnetic order, or give one to a crystal that really has none."], "caution": "Some of these results are doubtful; see the notes after them.", "structure": {"origin_choice": 2, "cell": {"a": 8.126}, "sites": [["Ni", "16c", 0, 0, 0], ["Al", "8b", 0.375, 0.375, 0.375], ["O", "32e", 0.2475, 0.2475, 0.2475]], "relaxed_in": "r²SCAN+U (U = 2.4 eV on Ni)", "starting_structure": "a calculated one from the Materials Project"}, "values": {"log_moment_slope_with_log_volume": 0.56, "hydrostatic_bulk_modulus_GPa": 208}, "ground_state": {"method": "r²SCAN+U", "program": "dft", "energy_above_hull_meV_per_atom": 51, "magnetic_order": "ferromagnetic"}, "notes_on_the_results": {"notes": ["With 2% less and more volume (steps of 0.02 in ln V), and the shape and atoms relaxed, in the same magnetic order, the pressure changes by +4.34 and −3.97 GPa, which is a bulk modulus of 208 GPa.", "The integral of the spin density's size, which is 0.49 μB per atom, changes by −1.09% when squeezed and by +1.14% when stretched, so d ln m/d ln V is 0.56. The net moment doesn't change.", "Its elastic constants didn't settle whether the structure is mechanically stable, and these results are for it with its symmetry kept.", "The remaining notes are on the crystal's structure and ground state.", "The Ni ions lie on a symmetry axis and, by a rough count from the net moment, may have their d level partly filled, and no run started from a Jahn–Teller distortion that alternates from ion to ion. So r²SCAN+U could have missed a gap that needs such a distortion, or an order of the orbitals or charges.", "The crystal comes out as a metal with its U, which suits insulators: a U favours moments, and an order of charges or orbitals that would open a gap can be missed."]}, "run_times": {"this_property": ["r²SCAN+U relaxation in a fixed cell, 3 runs (14 atoms, 9×9×9 k-mesh, spin-polarised): from 11 s (1 step) to 16 s (3 steps) on 16 vCPUs (AMD EPYC), summing to 43 s."]}}